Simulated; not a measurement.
{"subject": "A step of wet etching: the Si–O bond of Si(OSiH₃)₃–OSiH₃, attacked in water by H₂PO₄⁻, with 3 further water molecules", "context": "The cluster is a free molecule that stands for one site of SiO₂, with no lattice to hold it. The etchant is met in hot phosphoric acid. Clusters and etchants are crossed systematically, so this needn't be a workable etch, and one step's rate isn't a film's etch rate.", "cluster_smiles": "[SiH3]O[Si:1](O[SiH3])(O[SiH3])[O:2][SiH3]", "etchant_smiles": "[O-:3]P(O)(O)=O", "numbered_atoms": "1 is the centre, 2 leaves it, and 3 or an atom like it attacks. Protons on N, O, S and halogens are free to move, so the names are of the starting forms.", "total_charge": -1, "method": {"search": "A learned potential (OrbMol-v2), with a correction for the solvent that we fitted to DFT, searched at random for the complexes, intermediates and saddles, with protons passing directly or by way of the other molecules. It kept only paths on which the named etchant breaks the named bond, though a water may bind the centre too, and which leave the cluster's other bonds whole. So an attack by another of the molecules, on another bond or on a capping group may be faster. Most of that search ran on a quicker network that we taught to copy the potential, which then refined the lowest. All structures are closed shells, so no path by way of radicals, or of the solid's own electrons and holes, was searched.", "structures_and_vibrations": "B3LYP-D4 in PySCF, in a C-PCM continuum of water with SMD's radii (but at least 2 Å for metals), then converged the lowest candidates, followed each saddle downhill to both its ends by relaxations in short steps, and gave the vibrations, by differences of its forces. Its basis is def2-SVP on H to F, and def2-TZVP on heavier atoms without the main groups' f functions, with diffuse functions on N, chalcogens and halogens. Every structure, vibration and energy here is from DFT or beyond. ", "energies": "Final energies are single points by PySCF, in the def2-TZVPD basis with density fitting, in SMD's continuum of water at 25 °C, with SMD18's radii for Br and I and at least 2 Å for each metal. Elements past Kr have def2's scalar-relativistic core potentials, and there is no other relativity, no spin–orbit coupling and no counterpoise correction. The second continuum is C-PCM, with 1.2 times the van der Waals radii (1.32 Å for H, and at least 2.4 Å for metals) and no surface tensions. The values in a vacuum are on the same structures. There most ions with two or more negative charges don't bind their last electrons, which only the basis holds in. CCSD(T) is a composite estimate of its basis limit in a vacuum, with ωB97M-V's solvation energy added: Hartree–Fock in quadruple zeta, MP2's correlation extrapolated from triple and quadruple zeta (both by PySCF), and Psi4's DLPNO-CCSD(T) less its local MP2 in triple zeta, with its normal cut-offs, but for a tight one on pairs and looser ones on triples. The bases are jun-cc-pV(n+d)Z for H, B to F and Al to Cl, cc-pwCVnZ for the d block, and aug-cc-pwCVnZ less its highest diffuse shell for the heavier p block, with core potentials from Cu on. The d block's outer cores and the heavier p block's d shells are correlated, and other cores are frozen. On 14 small reactions of ours, the local approximation was 0.014 eV (0.6% of their mean size) from canonical CCSD(T) on average, and at most 0.04 eV (3%), and bound every complex a little too weakly.", "charges_and_bond_orders": "Charges, Wiberg's bond orders (both in intrinsic atomic orbitals) and frontier levels are ωB97M-V's in SMD. Atoms are numbered by their lines in that point's own structure, and angles are in degrees.", "free_energies": "A free energy adds to each method's energy the zero-point and thermal terms of a rigid rotor and harmonic oscillator, with Grimme's free-rotor entropy for soft modes, at 1 mol/L. Each state is the lowest arrangement that was found for it, with no symmetry number or entropy of conformers, so values are for one bond. Changes of conformer and of hydrogen bonds, the moves of protons away from an intermediate's centre or within the reactants' and products' complexes, and a metal's uptake of water are all taken to be fast.", "barriers_and_rates": "The barrier is the largest rise in free energy along the path, from the separate reactants, their complex, or any intermediate that is reached before that rise's top. B3LYP-D4, with estimated thermal terms, judges which minima off the path are so reached. But where such a minimum seemed deep enough to raise the barrier, and its way in lay within about 30 kJ/mol of that top, ωB97M-V at 25 °C settles it for all methods. Every method's barrier is along the path that is lowest by ωB97M-V, which needn't be its own lowest. Rates are Eyring's, with no tunnelling or recrossing. The continuum is that of pure water at 25 °C at every temperature, which is a rough stand-in for a hot or concentrated bath, and its own entropy is counted in the energy. Bringing molecules together costs a gas's entropy here, so a barrier from the separate reactants probably grows too fast with temperature, by roughly 15 kJ/mol in 100 K, and these rates give no reliable activation energy."}, "known_errors": "These calculations missed their check against measurements, in every method. On 31 measured rates of molecules in water, ωB97M-V's barriers are 13 kJ/mol (17%) off on average, which is over a hundredfold in rate. It orders 49 of 53 clearly different pairs of molecules' rates rightly, but its differences are about as far off as the measured ones are large. Against 19 etch rates of Si, Ge and their compounds, each taken as one site's barrier, it's 27 kJ/mol (30%) off, and orders only 16 of 21 clear pairs rightly, so it doesn't predict selectivities. Its 22 activation energies are 30 kJ/mol (51%) too low on average. No molecule tested an oxidation, fluoride's attack on Si, or any bond of Si or Ge but Si–O, and nothing tested HfO₂, ZrO₂, a low-k film or any III–V compound but AlN. For Si–O bonds, ωB97M-V's barriers are 13 kJ/mol (19%) too high on average for four methylsiloxanes with H₃O⁺ and OH⁻, but 30 (30%) too low against six etch rates of silica. In our own tests, three new searches in place of the one, with an earlier and less thorough way of following them up, moved 102 barriers by 4 kJ/mol (6%) on average, 13 of them by over 10, and by at most 26. Converging and vibrating the structures again in a triple-zeta basis on every atom moved 21 smaller cases' barriers by 1.2 kJ/mol (1.4%) on average, and by at most 4. The forces leave out the grid's response. Adding it, on a finer grid, moved 34 structures' free energies by 0.3 kJ/mol on average (0.4% of a typical barrier), and by at most 3.", "separate_reactants": {"about": "The zero of every level is the cluster alone at 1 mol/L, and the etchant together with its waters at 1 mol/L, each in the continuum.", "cluster": {"centre": "Si3", "centre's_charge": 1.95, "centre's_neighbours": [{"atoms": "Si3–O8", "group": "O(Si), which leaves", "length_ang": 1.62, "bond_order": 0.73, "charge": -1.02, "hydrogen_bonds_accepted": 0}, {"atoms": "Si3–O2", "group": "O(Si)", "length_ang": 1.618, "bond_order": 0.73, "charge": -1.01, "hydrogen_bonds_accepted": 0, "angle_from_the_leaving_atom": 110}, {"atoms": "Si3–O4", "group": "O(Si)", "length_ang": 1.62, "bond_order": 0.73, "charge": -1.02, "hydrogen_bonds_accepted": 0, "angle_from_the_leaving_atom": 110}, {"atoms": "Si3–O6", "group": "O(Si)", "length_ang": 1.615, "bond_order": 0.74, "charge": -1.01, "hydrogen_bonds_accepted": 0, "angle_from_the_leaving_atom": 110}], "highest_filled_eV": -11.039, "lowest_empty_eV": 0.713, "imaginary_modes_counted_as_real_per_cm": ["9i"]}, "etchant_with_its_waters": {"molecules": "H₂PO₄⁻ + 3 H₂O", "highest_filled_eV": -10.132}}, "mechanism": "associative: the centre takes a new group, and the bond breaks afterwards", "lowest_path_found": [{"point": "the reactants' complex", "molecules": "Si₅H₁₂O₄ + H₂PO₄⁻ + 3 H₂O", "free_energy_at_25_C_kJ_per_mol": {"ωB97M-V": 27.2, "PBE0-D3(BJ)": 26.0, "r²SCAN-D4": 26.5, "LC-ωPBE-D3(BJ)": 24.4, "ωB97M-V in C-PCM": 34.7}, "energy_without_thermal_terms_by_ωB97M-V_kJ_per_mol": -38.9, "centre": "Si3", "centre's_charge": 1.94, "centre's_neighbours": [{"atoms": "Si3–O8", "group": "O(Si), which leaves", "length_ang": 1.636, "bond_order": 0.7, "charge": -1.0, "hydrogen_bonds_accepted": 1}, {"atoms": "Si3–O2", "group": "O(Si)", "length_ang": 1.615, "bond_order": 0.74, "charge": -1.01, "hydrogen_bonds_accepted": 0, "angle_from_the_leaving_atom": 108}, {"atoms": "Si3–O4", "group": "O(Si)", "length_ang": 1.623, "bond_order": 0.73, "charge": -1.0, "hydrogen_bonds_accepted": 1, "angle_from_the_leaving_atom": 108}, {"atoms": "Si3–O6", "group": "O(Si)", "length_ang": 1.607, "bond_order": 0.76, "charge": -1.0, "hydrogen_bonds_accepted": 0, "angle_from_the_leaving_atom": 111}], "imaginary_modes_counted_as_real_per_cm": ["16i"]}, {"point": "saddle 1", "what": "Between the two ends of its descents, Si3–O14 forms.", "unstable_mode_per_cm": "101i", "that_mode_mostly_changes": ["Si3–O14"], "free_energy_at_25_C_kJ_per_mol": {"ωB97M-V": 52.4, "PBE0-D3(BJ)": 61.1, "r²SCAN-D4": 58.3, "LC-ωPBE-D3(BJ)": 52.2, "ωB97M-V in C-PCM": 53.3}, "energy_without_thermal_terms_by_ωB97M-V_kJ_per_mol": -26.5, "centre": "Si3", "centre's_charge": 1.88, "centre's_neighbours": [{"atoms": "Si3–O8", "group": "O(Si), which leaves", "length_ang": 1.691, "bond_order": 0.61, "charge": -1.0, "hydrogen_bonds_accepted": 1}, {"atoms": "Si3–O2", "group": "O(Si)", "length_ang": 1.628, "bond_order": 0.73, "charge": -1.0, "hydrogen_bonds_accepted": 0, "angle_from_the_leaving_atom": 99}, {"atoms": "Si3–O4", "group": "O(Si)", "length_ang": 1.652, "bond_order": 0.68, "charge": -0.99, "hydrogen_bonds_accepted": 1, "angle_from_the_leaving_atom": 98}, {"atoms": "Si3–O6", "group": "O(Si)", "length_ang": 1.624, "bond_order": 0.74, "charge": -1.0, "hydrogen_bonds_accepted": 0, "angle_from_the_leaving_atom": 98}, {"atoms": "Si3–O14", "group": "O(P)", "length_ang": 2.288, "bond_order": 0.21, "charge": -1.01, "hydrogen_bonds_accepted": 0, "angle_from_the_leaving_atom": 178}]}, {"point": "intermediate 1", "what": "an adduct", "molecules": "Si₅H₁₄PO₈⁻ + 3 H₂O", "free_energy_at_25_C_kJ_per_mol": {"ωB97M-V": 34.7, "PBE0-D3(BJ)": 38.3, "r²SCAN-D4": 34.8, "LC-ωPBE-D3(BJ)": 33.0, "ωB97M-V in C-PCM": 28.1}, "energy_without_thermal_terms_by_ωB97M-V_kJ_per_mol": -47.0, "centre": "Si3", "centre's_charge": 1.85, "centre's_neighbours": [{"atoms": "Si3–O8", "group": "O(Si), which leaves", "length_ang": 1.685, "bond_order": 0.65, "charge": -1.0, "hydrogen_bonds_accepted": 1}, {"atoms": "Si3–O2", "group": "O(Si)", "length_ang": 1.662, "bond_order": 0.68, "charge": -1.01, "hydrogen_bonds_accepted": 0, "angle_from_the_leaving_atom": 120}, {"atoms": "Si3–O4", "group": "O(Si)", "length_ang": 1.744, "bond_order": 0.55, "charge": -1.02, "hydrogen_bonds_accepted": 0, "angle_from_the_leaving_atom": 91}, {"atoms": "Si3–O6", "group": "O(Si)", "length_ang": 1.676, "bond_order": 0.66, "charge": -1.0, "hydrogen_bonds_accepted": 1, "angle_from_the_leaving_atom": 120}, {"atoms": "Si3–O14", "group": "O(P)", "length_ang": 1.834, "bond_order": 0.46, "charge": -0.97, "hydrogen_bonds_accepted": 0, "angle_from_the_leaving_atom": 89}]}, {"point": "saddle 2", "what": "Between the two ends of its descents, Si3–O8 breaks and H31 moves from O13 to O8.", "unstable_mode_per_cm": "561i", "that_mode_mostly_changes": ["O13–H31", "O8–H31"], "free_energy_at_25_C_kJ_per_mol": {"ωB97M-V": 59.7, "PBE0-D3(BJ)": 57.5, "r²SCAN-D4": 53.6, "LC-ωPBE-D3(BJ)": 51.4, "ωB97M-V in C-PCM": 63.0}, "energy_without_thermal_terms_by_ωB97M-V_kJ_per_mol": -12.5, "centre": "Si3", "centre's_charge": 1.85, "centre's_neighbours": [{"atoms": "Si3–O8", "group": "OH(Si), which leaves", "length_ang": 1.877, "bond_order": 0.42, "charge": -0.89, "hydrogen_bonds_accepted": 0}, {"atoms": "Si3–O2", "group": "O(Si)", "length_ang": 1.723, "bond_order": 0.58, "charge": -1.02, "hydrogen_bonds_accepted": 0, "angle_from_the_leaving_atom": 178}, {"atoms": "Si3–O4", "group": "O(Si)", "length_ang": 1.658, "bond_order": 0.68, "charge": -1.0, "hydrogen_bonds_accepted": 0, "angle_from_the_leaving_atom": 86}, {"atoms": "Si3–O6", "group": "O(Si)", "length_ang": 1.669, "bond_order": 0.67, "charge": -1.0, "hydrogen_bonds_accepted": 1, "angle_from_the_leaving_atom": 88}, {"atoms": "Si3–O14", "group": "O(P)", "length_ang": 1.686, "bond_order": 0.64, "charge": -0.97, "hydrogen_bonds_accepted": 0, "angle_from_the_leaving_atom": 88}], "other_changing_bonds": [{"atoms": "O8–H31", "length_ang": 1.162, "bond_order": 0.45}, {"atoms": "O13–H31", "length_ang": 1.25, "bond_order": 0.37}]}, {"point": "the products' complex", "molecules": "Si₄H₁₀PO₇⁻ + SiH₄O + 3 H₂O", "free_energy_at_25_C_kJ_per_mol": {"ωB97M-V": 19.5, "PBE0-D3(BJ)": 17.2, "r²SCAN-D4": 15.5, "LC-ωPBE-D3(BJ)": 15.1, "ωB97M-V in C-PCM": 20.5}, "energy_without_thermal_terms_by_ωB97M-V_kJ_per_mol": -48.8, "centre": "Si3", "centre's_charge": 1.94, "centre's_neighbours": [{"atoms": "Si3–O8", "group": "OH(Si), which leaves", "length_ang": 3.513, "bond_order": 0, "charge": -0.9, "hydrogen_bonds_accepted": 1}, {"atoms": "Si3–O2", "group": "O(Si)", "length_ang": 1.612, "bond_order": 0.73, "charge": -1.01, "hydrogen_bonds_accepted": 0}, {"atoms": "Si3–O4", "group": "O(Si)", "length_ang": 1.617, "bond_order": 0.74, "charge": -1.01, "hydrogen_bonds_accepted": 0}, {"atoms": "Si3–O6", "group": "O(Si)", "length_ang": 1.611, "bond_order": 0.75, "charge": -1.01, "hydrogen_bonds_accepted": 0}, {"atoms": "Si3–O10", "group": "O(P)", "length_ang": 1.637, "bond_order": 0.69, "charge": -0.99, "hydrogen_bonds_accepted": 0}]}], "barrier": {"at_25_C_kJ_per_mol": {"ωB97M-V": 59.7, "PBE0-D3(BJ)": 61.1, "r²SCAN-D4": 58.3, "LC-ωPBE-D3(BJ)": 52.2, "ωB97M-V in C-PCM": 63.0}, "range_over_the_methods_kJ_per_mol": 10.8, "that_range_as_percent_of_ωB97M-V's_barrier": 18, "by_ωB97M-V_it_runs": "from the separate reactants to saddle 2", "its_parts_by_ωB97M-V_kJ_per_mol": {"energy_in_a_vacuum": -133.7, "the_continuum": 121.2, "zero_point_energy": 2.8, "thermal_enthalpy": -4.4, "minus_T_times_entropy": 73.7}, "the_same_rise_by_the_structures'_B3LYP-D4_kJ_per_mol": 68.4}, "rates": [{"celsius": 25, "barrier_by_ωB97M-V_kJ_per_mol": 59.7, "log10_of_the_rate_per_second_with_1_mol_per_L_of_etchant": {"ωB97M-V": 2.3, "PBE0-D3(BJ)": 2.1, "r²SCAN-D4": 2.6, "LC-ωPBE-D3(BJ)": 3.7, "ωB97M-V in C-PCM": 1.8}, "log10_of_the_dilute_rate_constant_from_the_separate_reactants_by_ωB97M-V_L_per_mol_s": 2.3}, {"celsius": 80, "barrier_by_ωB97M-V_kJ_per_mol": 72.5, "log10_of_the_rate_per_second_with_1_mol_per_L_of_etchant": {"ωB97M-V": 2.1, "PBE0-D3(BJ)": 2.0, "r²SCAN-D4": 2.4, "LC-ωPBE-D3(BJ)": 3.3, "ωB97M-V in C-PCM": 1.7}}, {"celsius": 160, "barrier_by_ωB97M-V_kJ_per_mol": 90.8, "log10_of_the_rate_per_second_with_1_mol_per_L_of_etchant": {"ωB97M-V": 2.0, "PBE0-D3(BJ)": 1.9, "r²SCAN-D4": 2.3, "LC-ωPBE-D3(BJ)": 3.0, "ωB97M-V in C-PCM": 1.6}}], "net_reaction": {"about": "That bond's reaction with the neutral reagent, between separate molecules in the continuum with no explicit water, each at 1 mol/L but for water, which is pure. Against eight measured equilibria, ωB97M-V's net reactions are 28 kJ/mol (109%) too favourable for the four in which HF replaces a borate's OH, and 6 (47%) off on average for the rest.", "smiles": "O=P(O)(O)O + [SiH3]O[Si](O[SiH3])(O[SiH3])O[SiH3] >> O=P(O)(O)O[Si](O[SiH3])(O[SiH3])O[SiH3] + O[SiH3]", "free_energy_at_25_C_kJ_per_mol": {"ωB97M-V": 14.3, "PBE0-D3(BJ)": 15.1, "r²SCAN-D4": 16.3, "LC-ωPBE-D3(BJ)": 13.0, "CCSD(T)": 16.2, "ωB97M-V in C-PCM": 19.3}, "energy_without_thermal_terms_by_ωB97M-V_kJ_per_mol": -0.6}, "other_saddles_or_held_points": {"about": "These are the structures' own B3LYP-D4 energies, with no thermal terms, above the reactants' complex. None is on the paths above.", "list": [{"between": ["the products' complex", "an adduct"], "is_a_saddle": true, "energy_kJ_per_mol": 28.6, "changing_bonds_ang": ["Si–O 2.13"]}]}, "starts_in_the_search": 10182, "series": ["Si–OSiH₃, with OH or OSiH₃ on the centre, in which what changes is the number of OSiH₃ groups on the centre", "Si–OSiH₃, with F or OSiH₃ on the centre, in which what changes is the number of OSiH₃ groups on the centre", "Si–OSiH₃, with OSiH₃ or CH₃ on the centre, in which what changes is the number of CH₃ groups on the centre", "Si–OSiH₃, with OSiH₃ or H on the centre, in which what changes is the number of H groups on the centre", "Si(OSiH₃)₃–OSiH₃ with each etchant"], "structures_ang": {"the separate cluster": ["Si -1.192 -1.717 2.276", "O -0.596 -0.362 1.550", "Si -0.119 0.371 0.189", "O 1.457 0.733 0.298", "Si 2.892 0.341 1.013", "O -0.957 1.737 -0.004", "Si -1.911 2.668 -0.976", "O -0.377 -0.610 -1.075", "Si 0.247 -1.410 -2.373", "H -0.313 -2.060 3.416", "H -2.563 -1.438 2.763", "H -1.220 -2.835 1.303", "H 3.979 0.722 0.084", "H 2.938 -1.116 1.281", "H 3.029 1.087 2.286", "H -2.137 1.975 -2.267", "H -3.203 2.896 -0.291", "H -1.230 3.962 -1.209", "H -0.202 -0.740 -3.615", "H 1.728 -1.398 -2.302", "H -0.251 -2.804 -2.345"], "the reactants' complex": ["Si 2.487 3.708 0.846", "O 1.208 2.686 0.634", "Si 0.670 1.236 0.172", "O -0.221 1.360 -1.180", "Si -1.628 2.067 -1.714", "O 1.896 0.242 -0.130", "Si 2.889 -1.004 0.291", "O -0.286 0.646 1.361", "Si -0.563 0.952 2.979", "O -1.757 -3.240 1.142", "P -1.669 -2.506 -0.165", "O -2.125 -0.969 0.016", "O -0.116 -2.423 -0.530", "O -2.485 -3.023 -1.317", "O -2.151 -1.743 -3.665", "O 0.343 -1.075 -2.762", "O 0.003 -2.667 3.130", "H 2.478 4.720 -0.235", "H 2.332 4.369 2.161", "H 3.750 2.935 0.807", "H -2.238 1.160 -2.708", "H -1.295 3.366 -2.342", "H -2.538 2.279 -0.566", "H 2.379 -1.660 1.517", "H 2.951 -1.969 -0.826", "H 4.238 -0.451 0.553", "H 0.635 0.579 3.762", "H -1.732 0.140 3.370", "H -0.851 2.394 3.153", "H -1.540 -0.455 0.613", "H 0.086 -1.936 -1.388", "H -2.713 -0.954 -3.651", "H -2.343 -2.212 -2.808", "H -0.533 -1.238 -3.195", "H 0.286 -0.169 -2.413", "H 0.781 -2.286 2.698", "H -0.624 -2.858 2.387"], "saddle 1": ["Si 2.405 0.135 2.832", "O 0.859 0.266 2.267", "Si 0.036 0.241 0.862", "O -0.281 -1.250 0.225", "Si -1.720 -2.061 0.016", "O 0.164 1.502 -0.153", "Si 1.267 2.248 -1.125", "O -1.510 0.578 1.459", "Si -2.121 0.684 2.987", "O 4.272 -1.516 -0.418", "P 2.808 -1.331 -0.623", "O 2.544 -1.294 -2.196", "O 2.045 -2.653 -0.100", "O 2.135 -0.147 0.038", "O -1.737 0.935 -2.929", "O -2.983 1.729 -0.611", "O 0.109 -1.043 -3.165", "H 3.291 1.188 2.290", "H 2.973 -1.210 2.597", "H 2.290 0.336 4.299", "H -1.363 -3.339 -0.640", "H -2.362 -2.333 1.322", "H -2.637 -1.288 -0.849", "H 2.473 2.665 -0.374", "H 1.634 1.448 -2.309", "H 0.579 3.476 -1.603", "H -1.548 1.847 3.708", "H -3.585 0.863 2.854", "H -1.844 -0.552 3.758", "H 1.591 -1.160 -2.482", "H 1.112 -2.409 0.094", "H -2.162 1.215 -2.079", "H -1.406 1.754 -3.326", "H -2.504 1.333 0.151", "H -3.869 1.338 -0.578", "H -0.555 -0.326 -3.002", "H -0.397 -1.869 -3.195"], "intermediate 1": ["Si 0.745 0.496 3.001", "O -0.444 0.764 1.894", "Si -0.541 0.685 0.237", "O -2.185 1.267 0.229", "Si -3.244 1.661 1.407", "O -0.987 -0.753 -0.500", "Si -2.441 -1.189 -1.161", "O -0.044 1.989 -0.708", "Si -0.979 3.185 -1.380", "O 3.616 -0.454 -0.202", "P 2.390 0.219 -0.714", "O 1.985 -0.238 -2.168", "O 2.642 1.778 -0.898", "O 1.185 0.064 0.226", "O 0.548 -3.069 -0.017", "O 1.539 -2.769 -2.496", "O 2.962 -2.662 1.294", "H 0.162 0.839 4.322", "H 1.927 1.360 2.769", "H 1.167 -0.925 3.032", "H -3.525 0.520 2.318", "H -2.774 2.808 2.228", "H -4.519 2.054 0.753", "H -3.511 -1.307 -0.143", "H -2.860 -0.252 -2.229", "H -2.216 -2.526 -1.763", "H -1.641 4.026 -0.356", "H -1.978 2.645 -2.328", "H -0.021 4.034 -2.133", "H 1.810 -1.234 -2.302", "H 1.760 2.223 -0.902", "H 1.367 -2.910 0.510", "H 0.087 -2.204 -0.057", "H 0.833 -2.923 -3.143", "H 1.144 -3.000 -1.610", "H 3.255 -1.858 0.798", "H 2.786 -2.345 2.193"], "saddle 2": ["Si 0.187 1.399 -2.612", "O 0.013 1.569 -0.995", "Si -0.251 0.462 0.298", "O -1.617 1.243 0.820", "Si -2.412 2.584 0.278", "O 1.202 0.801 1.044", "Si 2.318 1.972 0.677", "O -0.593 -0.762 1.681", "Si -1.475 -0.458 3.064", "O -1.543 -2.938 -1.402", "P -0.285 -2.423 -0.790", "O 0.935 -2.832 -1.697", "O -0.015 -2.846 0.669", "O -0.279 -0.839 -0.775", "O -3.413 -0.908 -1.776", "O 2.535 -1.664 1.599", "O 3.170 -1.668 -1.062", "H -1.034 0.825 -3.238", "H 0.415 2.750 -3.182", "H 1.347 0.540 -2.965", "H -3.596 2.744 1.155", "H -1.566 3.796 0.386", "H -2.869 2.416 -1.122", "H 2.936 1.741 -0.650", "H 3.369 1.861 1.716", "H 1.721 3.326 0.732", "H -2.930 -0.421 2.799", "H -1.024 0.808 3.679", "H -1.182 -1.589 3.977", "H 1.820 -2.385 -1.464", "H -0.325 -1.841 1.344", "H -2.898 -0.165 -2.124", "H -2.750 -1.626 -1.653", "H 1.819 -2.309 1.445", "H 2.063 -0.806 1.607", "H 3.061 -1.605 -0.079", "H 3.145 -0.752 -1.383"], "the products' complex": ["Si -0.039 0.634 3.335", "O -0.140 1.200 1.794", "Si -0.969 1.475 0.439", "O -2.387 2.176 0.775", "Si -4.003 1.913 0.981", "O -0.120 2.444 -0.529", "Si 1.358 3.133 -0.780", "O 1.860 -0.445 -0.369", "Si 3.211 -0.238 0.555", "O -1.251 0.073 -0.358", "P -1.469 -1.433 0.183", "O -0.085 -2.002 0.425", "O -2.148 -2.141 -1.060", "O -2.420 -1.414 1.331", "O -0.446 -2.564 -2.993", "O 1.050 -0.245 -2.978", "O 0.973 -3.991 -1.087", "H 0.915 1.492 4.073", "H 0.451 -0.762 3.322", "H -1.373 0.695 3.979", "H -4.684 3.220 0.840", "H -4.253 1.361 2.332", "H -4.498 0.971 -0.049", "H 1.161 4.590 -0.958", "H 1.962 2.557 -2.001", "H 2.235 2.884 0.386", "H 3.880 -1.538 0.823", "H 4.122 0.641 -0.212", "H 2.890 0.396 1.858", "H 1.126 -1.044 -0.032", "H -1.520 -2.294 -1.846", "H 0.067 -1.719 -3.051", "H 0.142 -3.162 -2.475", "H 1.388 -0.242 -2.050", "H 0.468 0.528 -3.033", "H 0.614 -3.299 -0.475", "H 1.931 -3.848 -1.093"]}, "run_times": ["search by a learned potential (OrbMol-v2) plus a model of solvation (37 atoms): 2,005 s on 32 vCPUs (Intel Xeon).", "convergence of saddles, with the descents to their ends, by B3LYP-D4 in C-PCM water, in PySCF, 4 runs (37 atoms): 1,540 to 3,032 s each on 16 vCPUs (AMD EPYC, Intel Xeon).", "relaxation of the lowest candidates by B3LYP-D4 in C-PCM water, in PySCF, 3 runs (37 atoms): 773 to 1,290 s each on 16 vCPUs (AMD EPYC).", "vibrations by B3LYP-D4 in C-PCM water, in PySCF, 12 runs (37 atoms): 1,076 to 3,671 s each on 32 vCPUs (AMD EPYC, Intel Xeon).", "def2-TZVPD single points in PySCF, in four functionals in SMD water, and in ωB97M-V also in C-PCM and a vacuum, 7 runs (37 atoms): 869 to 1,117 s each on 16 vCPUs (AMD EPYC).", "search by a learned potential (OrbMol-v2) plus a model of solvation, 3 runs (16 to 23 atoms): 227 to 487 s each on 16 vCPUs (AMD EPYC).", "relaxation of the lowest candidates by B3LYP-D4 in C-PCM water, in PySCF, 2 runs (21 to 23 atoms): 409 to 603 s each on 8 vCPUs (AMD EPYC).", "vibrations by B3LYP-D4 in C-PCM water, in PySCF, 3 runs (16 to 23 atoms): 207 to 815 s each on 16 vCPUs (AMD EPYC).", "relaxation of the lowest candidates by B3LYP-D4 in C-PCM water, in PySCF, 3 runs (6 to 16 atoms): 17 to 199 s each on 4 vCPUs (AMD EPYC).", "search by a learned potential (OrbMol-v2) plus a model of solvation, 2 runs (6 to 8 atoms): 18 to 161 s each on 4 vCPUs (AMD EPYC).", "vibrations by B3LYP-D4 in C-PCM water, in PySCF, 2 runs (6 to 8 atoms): 21 to 79 s each on 4 vCPUs (AMD EPYC).", "def2-TZVPD single points in PySCF, in four functionals in SMD water, and in ωB97M-V also in C-PCM and a vacuum, 5 runs (6 to 23 atoms): 39 to 795 s each on 4 vCPUs (AMD EPYC)."]}